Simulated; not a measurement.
{"formula": "Ca5Sn2Te2", "space_group": "Cmce", "property": "electric field gradients and quadrupole couplings", "method": {"name": "r²SCAN+rVV10", "program": "dft", "known_error": "In our tests on 74 crystals, 83 quadrupole couplings of various elements lay typically 10% from the measured ones, and within 25% four times in five, though small ones can be far off."}, "notes": ["The gradients are for atoms at rest. Vzz is the tensor's principal value of largest size. A coupling is the size of eQVzz/h, for the isotope's tabulated quadrupole moment Q (Stone, IAEA, INDC(NDS)-0833, 2021). A site's number counts its element's sites in the structure's order.", "Spin–orbit coupling is left out, which can move the gradients at and beside Sn and Te. In our tests it moved some heavy elements' by next to nothing, and Bi's in Bi₂Se₃ by over half.", "The remaining notes are on the crystal's structure and ground state.", "Without spin–orbit coupling, a narrow gap in r²SCAN+rVV10 of a compound of Sb, Te, Hg or Tl can be too wide as well as too narrow."], "structure": {"cell": {"a": 16.113, "b": 8.214, "c": 8.233}, "sites": [["Ca", "4a", 0, 0, 0], ["Ca", "16g", 0.1347, 0.1693, 0.3333], ["Sn", "8f", 0, 0.1264, 0.6263], ["Te", "8d", 0.2057, 0, 0]], "relaxed_in": "r²SCAN+rVV10", "starting_structure": "a guess, made by putting other elements into another crystal's structure, and relaxing or resizing it with learned potentials"}, "values": {"sites": {"Ca1": {"Vzz_1e21_V_per_m2": 3.38, "asymmetry": 0.04, "Vzz_axis": "along a (towards a neighbouring Te)", "isotope": "43Ca", "quadrupole_coupling_size_MHz": 3.34, "highest_NQR_line_MHz": 0.715}, "Ca2": {"Vzz_1e21_V_per_m2": 0.54, "asymmetry": 0.31, "Vzz_axis": "at 72° to its shortest bond (to Te)", "isotope": "43Ca", "quadrupole_coupling_size_MHz": 0.532, "highest_NQR_line_MHz": 0.113}, "Sn": {"Vzz_1e21_V_per_m2": 22.7, "asymmetry": 0.07}, "Te": {"Vzz_1e21_V_per_m2": -3.73, "asymmetry": 0.01}}}, "ground_state": {"method": "r²SCAN+rVV10", "program": "dft", "energy_above_hull_meV_per_atom": 0, "magnetic_order": "none"}, "run_times": {"this_property": ["r²SCAN+rVV10 single point with electric field gradients (18 atoms, 90 k-points): 13 s on 16 vCPUs (AMD EPYC)."]}}